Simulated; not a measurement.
{"formula": "Mn5Sb4", "space_group": "P-6m2", "property": "Bader charges", "method": {"name": "r²SCAN, with Bader's analysis of the density", "program": "our DFT code", "known_error": "In our tests on over 100 crystals, our DFT code's and VASP's mean charges of an element differed by 0.01 e in the median, and by about 0.3 e at most, in perchlorates, where our DFT code's match a calculation with all the electrons."}, "notes": ["Sites are numbered by element in the order of the structure's list, and are given only where an element's atoms differ by 0.05 e or more.", "A Bader charge is not an oxidation state: in a salt it's usually smaller, and in an alloy it also counts how the atoms share the space.", "Our own script averages the atoms' charges, and gives any maximum of the density on a bond between two like atoms of a non-metal or metalloid to those atoms.", "Electrons between the atoms, as in an electride, count as an atom's unless the density has a maximum there.", "The values leave out spin–orbit coupling.", "The remaining notes are on the crystal's structure and ground state.", "r²SCAN can give a metal moments that are too large, or that the real one lacks, and can choose the wrong order.", "r²SCAN's large moments on Mn made several metals' volumes over 5% too large in our tests."], "caution": "The crystal's structure or ground state is in some doubt; see the notes after the results.", "structure": {"cell": {"a": 4.369, "c": 11.258}, "sites": [["Mn", "1a", 0, 0, 0], ["Mn", "2h", "1/3", "2/3", 0.1193], ["Mn", "2h", "1/3", "2/3", 0.3734], ["Sb", "1e", "2/3", "1/3", 0], ["Sb", "1f", "2/3", "1/3", 0.5], ["Sb", "2g", 0, 0, 0.2483]], "relaxed_in": "r²SCAN", "starting_structure": "a calculated one from the Alexandria database"}, "values": {"mean_charges_e": {"Mn": 0.51, "Sb": -0.64}, "charges_of_unlike_sites_e": {"Mn1": 0.16, "Mn2": 0.55, "Mn3": 0.65, "Sb1": -0.59, "Sb2": -0.71, "Sb3": -0.63}, "mean_basin_volumes_Å3": {"Mn": 13.7, "Sb": 29.4}}, "ground_state": {"method": "r²SCAN", "program": "our DFT code", "energy_above_hull_meV_per_atom": 102, "magnetic_order": "ferromagnetic", "kind_of_order_is_decided_in_this_method": false}, "notes_on_the_results": {"notes": ["The remaining notes are on the crystal's structure and ground state.", "Another structure of this formula, one built by analogy with a form of V₅Sb₄, in space group I4/m, lies 30 meV per atom below the crystal.", "The magnetic order is undecided, since the lowest states are too close to rank with confidence."]}, "run_times": {"this_property": ["Our DFT code, r²SCAN single point with Bader charges (9 atoms, 864 k-points, spin-polarised): 42 s on 16 vCPUs (AMD EPYC)."]}}